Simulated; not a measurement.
{"formula": "Ti4PdCu", "space_group": "P4/mmm", "property": "Bader charges", "method": {"name": "r²SCAN, with Bader's analysis of the density", "program": "our DFT code", "known_error": "In our tests on over 100 crystals, our DFT code's and VASP's mean charges of an element differed by 0.01 e in the median, and by about 0.3 e at most, in perchlorates, where our DFT code's match a calculation with all the electrons."}, "notes": ["A Bader charge is not an oxidation state: in a salt it's usually smaller, and in an alloy it also counts how the atoms share the space.", "Our own script averages the atoms' charges, and gives any maximum of the density on a bond between two like atoms of a non-metal or metalloid to those atoms.", "Electrons between the atoms, as in an electride, count as an atom's unless the density has a maximum there."], "caution": "Some of these results are doubtful; see the notes after them.", "structure": {"cell": {"a": 2.925, "c": 10.942}, "sites": [["Ti", "2g", 0, 0, 0.3426], ["Ti", "2h", 0.5, 0.5, 0.1693], ["Pd", "1a", 0, 0, 0], ["Cu", "1d", 0.5, 0.5, 0.5]], "relaxed_in": "r²SCAN", "starting_structure": "a calculated one from the Open Quantum Materials Database"}, "values": {"mean_charges_e": {"Ti": null, "Pd": -1.27, "Cu": -1.17}, "mean_basin_volumes_Å3": {"Ti": 13.0, "Pd": 20.8, "Cu": 18.0}, "electrons_outside_the_atoms_per_formula_unit": null}, "ground_state": {"method": "r²SCAN", "program": "our DFT code", "energy_above_hull_meV_per_atom": 9, "magnetic_order": "none"}, "notes_on_the_results": {"notes": ["The density has maxima away from the nuclei, whose 0.60 electrons per formula unit belong to no atom.", "Some are so faint that a small change of the density could remove them. Ti has +0.76 e with them and about +0.61 without, so its charge is not settled.", "The basins leave out 3% of the cell, where the density is under 0.001 electrons per bohr³ or belongs to no atom."]}, "run_times": {"this_property": ["Our DFT code, r²SCAN single point with Bader charges (6 atoms, 864 k-points): 23 s on 4 vCPUs (AMD EPYC)."]}}